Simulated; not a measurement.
{"step": "Al(CH3)3F* → Al(CH3)3* + F*", "face": "Pt(111)", "about": "Part of a network of reactions for the thermal atomic layer deposition of Pt on itself. The slab was cut from the crystal at rev-vdW-DF2's lattice (a = 3.954 Å), and is 6.8 Å thick, with its lowest 50% of atoms held. In rev-vdW-DF2's tests of this slab with Cl, CO and an adatom, a finer k-mesh than the energies' moved an energy of adsorption by up to 0.02 eV (1.5%), a wider cell (where the site was the same) by 0.03 eV (1.7%), and more held layers by 0.04 eV (2.7%), where the percentages are of those energies' mean size.", "method": "Plane-wave PAW DFT in our DFT code. rev-vdW-DF2 made the structures and vibrations, from starts that learned potentials proposed, and r²SCAN+rVV10, optB88-vdW and RPBE are single points on those structures. optB88-vdW is close kin to rev-vdW-DF2, so their agreement shows little, and RPBE has no dispersion, so it binds large fragments too weakly. A star marks what is adsorbed. Each fragment is alone in its cell on a clean face, where a film that grows is crowded and rough. Energies are electronic, with no zero-point energy unless they say so. The slab is Pt76, with its lowest 38 atoms held, in a cell of 1.29 nm² by 25 Å, with a dipole correction. Its k-mesh is 2×2 shifted for structures and 3×3 shifted for energies, which are extrapolated from a Gaussian smearing of 0.2 eV. Each energy had a search for lower electronic states. rev-vdW-DF2's also tested for a magnet, and the other methods have spin only where it found one. Wavenumbers are with the slab held still, so by the reduced mass the stretch of a bond to one of its atoms is too low, by up to about half where that atom is much the lighter. Reactants and products are each at their lowest found, and apart, from runs that aren't among those timed here. For a metal complex that any cycle doses, a whole silane, H2, O2, O3 and N2O, that is only among the forms in which it lands from the gas. Atoms count as bonded within 1.22 times the sum of their covalent radii plus 0.1 Å, and hollows of different stacking aren't told apart.", "search": "The learned potential PET-MAD began 18 scans and 40 guesses with the bonds half made, and refined the lowest, which it also tried at 24 other places. Another learned potential climbed from 32 copies of the lowest tops. A second search began from a low pose of Al(CH3)3F* that DFT had relaxed, and DFT also tried pulling that apart. DFT tried 5 of the lowest paths, and a lower one may exist. Moves between sites and conformers are taken to be faster than the step. One calculator jumped between all these structures, which is the likely cause of any warning on its trajectory's energy.", "known_errors": ["Against 15 barriers of small molecules on Ru, Rh, Ir and NiAl, derived from measurements (three are those of functionals that match molecular beams, one of them RPBE), the mean absolute error was 0.41 eV (46% of the mean size) in rev-vdW-DF2, 0.50 (55%) in r²SCAN+rVV10, 0.35 (39%) in optB88-vdW and 0.16 (18%) in RPBE. On average rev-vdW-DF2 put the 7 from the gas 0.56 eV (77%) too low, the 5 splittings on the surface 0.29 eV (31%) too low and the 3 recombinations 0.28 eV (22%) too high. In rev-vdW-DF2, 29 differences between them of over 0.2 eV (0.87 on average) were 58% off, and 86% had the right sign. So rev-vdW-DF2 missed our pass mark (0.2 eV and 25%, with differences under 50% off and 85% right in sign). RPBE met it. Trends between faces are barely tested. No measured case had a halogen, a precursor or a large ligand, or was on Mo or a silicide.", "In all 26 whole reactions that were checked against tabulated enthalpies (of metal halides, carbonyls and RuO₄), all four methods put the way from the gaseous precursor to the film too far uphill, by a mean 1.6 to 1.9 eV a molecule (47% to 57% of the mean size). Their spread doesn't show this error, and how it's shared among the steps is unknown.", "A random 162 steps were searched again on PET-MAD alone, about three times as hard and from another seed. In rev-vdW-DF2 its top was over 0.1 eV lower (about 14% of a typical barrier) in 24, and that much higher in 11. Only 10 of the lower ones were converged saddles that lead to the products, and those were at most 0.5 eV lower.", "As a test of the program alone, VASP made r²SCAN+rVV10 single points on the same structures for 1099 steps of smaller fragments without spin. Its barriers differed from our DFT code's by a mean 0.004 eV (0.6% of their mean size), and by at most 0.03."], "outcome": "The top is a saddle that was converged on DFT's forces, with a negative curvature along its mode. DFT relaxations from its two sides gave the structures before and after it. Those could stop at 0.05 eV/Å, so either may be a shelf and no true minimum.", "top_above_the_reactants_eV": {"rev-vdW-DF2": 1.63, "r²SCAN+rVV10": 1.78, "optB88-vdW": 1.63, "RPBE": 1.55, "range": "0.23 eV, 14% of their mean size (0.15 eV without RPBE)"}, "reaction_energy_eV": {"rev-vdW-DF2": 1.68, "r²SCAN+rVV10": 1.82, "optB88-vdW": 1.67, "RPBE": 1.44, "range": "0.38 eV, 23% of their mean size (0.15 eV without RPBE)", "signs": "agree"}, "rates": {"about": "By transition-state theory, at kT/h over the highest in free energy of the top and the two sides, with no tunnelling, diffusion or count of equivalent paths. Where two fragments meet, a constant is per site, and is to be multiplied by both coverages. The adsorbate's atoms vibrate harmonically on a rigid slab, with imaginary modes and those under 50 cm⁻¹ raised to that, which understates the entropy of what is loosely bound.", "°C": [200, 300, 400], "forward": {"rev-vdW-DF2_zero_point_change_to_the_top_eV": -0.05, "rev-vdW-DF2_prefactor_over_the_top_at_300_°C_per_s": "2.6e+12", "log10_rate_constant_per_s": {"rev-vdW-DF2": [-4.5, -1.5, 0.6], "r²SCAN+rVV10": [-6.1, -2.8, -0.5], "optB88-vdW": [-4.4, -1.5, 0.6], "RPBE": [-3.6, -0.8, 1.2], "range": [2.5, 2.0, 1.7], "range_without_RPBE": [1.7, 1.3, 1.1]}}, "backward": {"rev-vdW-DF2_zero_point_change_to_the_top_eV": 0.0, "rev-vdW-DF2_prefactor_over_the_top_at_300_°C_per_s": "6.3e+11", "log10_rate_constant_per_s": {"rev-vdW-DF2": [12.3, 12.2, 12.1], "r²SCAN+rVV10": [12.2, 12.1, 12.1], "optB88-vdW": [12.3, 12.2, 12.1], "RPBE": [10.7, 10.9, 11.0], "range": [1.6, 1.3, 1.1], "range_without_RPBE": [0.1, 0.1, 0.0]}}}, "in_rev-vdW-DF2": {"apart": {"Al(CH3)3F*": "Al to 3 Pt; C to 1 Pt (×3)", "Al(CH3)3*": "Al to 3 Pt; C to 1 Pt (×2)", "F*": "F to 1 Pt"}, "along_the_path": {"before": {"eV_against_the_top_on_the_structures_mesh": -1.14, "parting_Al1–F14_Å": 1.69, "bonded": "Al to 3 Pt; C to 1 Pt (×2)"}, "top": {"eV_against_the_top_on_the_structures_mesh": 0.0, "parting_Al1–F14_Å": 2.71, "bonded": "Al to 3 Pt; C to 1 Pt (×2); F to 1 Pt"}, "after": {"eV_against_the_top_on_the_structures_mesh": -0.2, "parting_Al1–F14_Å": 3.77, "bonded": "Al to 3 Pt; C to 1 Pt (×2); F to 1 Pt"}}, "at_the_top": {"bonds_to_the_slab_Å": {"Al1–Pt(s)": [2.46, 2.47, 2.57], "C2–Pt(s)": [2.14], "C6–Pt(s)": [2.14], "F14–Pt(s)": [2.07]}, "own_bonds_Å": {"Al1–C2": 2.53, "Al1–C6": 2.54, "Al1–C10": 1.95}, "bader_charge_e": 0.73, "bader_charges_e": {"Al1": 2.18, "C2": -0.21, "C6": -0.21, "C10": -0.7, "F14": -0.64}, "work_function_eV": {"clean": 5.95, "with_it": 5.39}, "d_band_centre_of_the_bonded_atoms_when_clean_eV": -2.18, "largest_move_of_a_slab_atom_Å": 0.31, "wavenumbers_cm-1": "137i 83 89 100 120 133 173 179 189 202 220 227 270 271 361 443 445 646 662 685 747 749 783 786 1181 1186 1190 1369 1370 1395 1401 1416 1421 2887 2889 2941 2954 2956 3021 3024 3033 3036", "structure_Å": "Al1 0.00 0.00 1.99; C2 2.41 0.73 2.21; H3 3.49 0.95 2.14; H4 2.32 -0.20 2.79; H5 1.94 1.59 2.70; C6 -1.38 -2.12 2.21; H7 -0.47 -2.29 2.80; H8 -2.08 -1.43 2.70; H9 -1.89 -3.10 2.14; C10 -0.35 0.46 3.85; H11 -1.43 0.41 4.07; H12 -0.02 1.49 4.07; H13 0.17 -0.22 4.54; F14 1.61 -2.17 2.15; Pt(s) 1.68 0.41 0.23; Pt(s) -0.87 -1.49 0.23; Pt(s) -1.04 1.40 0.11; Pt(s) 1.84 -2.46 0.11"}}, "notes": ["In rev-vdW-DF2, r²SCAN+rVV10, optB88-vdW the top lies below the reactants or the products, so the barrier is only the rise to the higher of those."], "notes_on_the_results": {"doubts": ["Al(CH3)3* is 0.90 eV higher in rev-vdW-DF2 in the lowest pose found with no bond past the usual limit.", "The minimum just after the top lies 0.24 eV below the products apart, so the way back from there is that much higher."]}, "run_times": ["a search for a fragment's poses with the learned potential PET-MAD (90 atoms): 979 s on 16 vCPUs (Intel Xeon).", "a search for a step's saddles with the learned potential PET-MAD, 2 runs (90 atoms): 1,379 to 2,142 s each on 16 vCPUs (AMD EPYC).", "rev-vdW-DF2 search for a saddle and its ends in our DFT code, with the learned potential PET-MAD choosing the steps, 5 runs (90 atoms): 803 to 4,092 s each on 16 vCPUs (AMD EPYC, Intel Xeon).", "rev-vdW-DF2 relaxation of a slab in our DFT code (76 atoms): 85 s on 16 vCPUs (Intel Xeon).", "rev-vdW-DF2 single point on a slab in our DFT code, with a search for lower electronic states, 3 runs (76 to 90 atoms): 26 to 711 s each on 16 vCPUs (AMD EPYC).", "r²SCAN+rVV10 single point on a slab in our DFT code, with a search for lower electronic states, 2 runs (76 to 90 atoms): 201 to 238 s each on 16 vCPUs (AMD EPYC).", "optB88-vdW single point on a slab in our DFT code, with a search for lower electronic states, 2 runs (76 to 90 atoms): 106 to 196 s each on 16 vCPUs (AMD EPYC, Intel Xeon).", "RPBE single point on a slab in our DFT code, with a search for lower electronic states, 2 runs (76 to 90 atoms): 88 to 94 s each on 16 vCPUs (Intel Xeon).", "searches for saddles and their ends with a learned potential, and not DFT (90 atoms): 25 s on one shared H100.", "rev-vdW-DF2 force constants of an adsorbate by finite differences in our DFT code, 3 runs (90 atoms): 739 to 859 s each on 16 vCPUs (AMD EPYC, Intel Xeon)."]}